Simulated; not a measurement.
{"property": "XPS core-level shifts at a defect", "host": "β-Ga₂O₃", "formula": "Ga2O3", "space_group": "C2/m", "defect": "Ge on a site of Ga next to a vacancy of O", "symbol": "Ge_Ga–v_O(+1)", "charge": 1, "series": ["Core-level shifts of Ge in β-Ga₂O₃", "Core-level shifts of the host's atoms around a guest on a site of Ga next to a vacancy of O in β-Ga₂O₃"], "method": "Every value is calculated by DFT, and not measured, in the plane-wave PAW program VASP 6.6.1. The cell has 170 sites, on a lattice from r²SCAN in our DFT code, with one mean-value k-point, a cutoff of 410 eV, a finer grid for the density than usual and the PAW files Ga_d_GW, Ge_d_GW and O. The start is the lowest state of this charge in an earlier search of many sites, shapes and spins, in r²SCAN and HSE06. Its relaxation is in the meta-GGA r²SCAN, as a closed shell. That state's bonds, charges and core levels are used to choose at most three atoms, within 5.5 Å of the defect. On that structure, r²SCAN, the screened hybrid HSE06 and the GGA PBEsol give each one's binding energy as the difference of two total energies (ΔSCF), without and with a whole core hole. Its electron leaves the cell, the valence electrons relax, and the atoms and the other core electrons are held. The hole has no spin, and there is no spin–orbit coupling. Such an energy holds a constant of the PAW file, so only its shift is given, from a reference in the same supercell. Our own code aligns each cell with the perfect one by its far atoms' core levels, and takes out the potential of a charged defect's images, as Kumagai and Oba's point charges (Phys. Rev. B 89, 195205) in the crystal's calculated static permittivity. Bader charges are from critic2, with the smooth valence density summed in the whole density's basins, so they can differ from all-electron ones. The warm-ups start from neutral atoms' density, which in a charged cell draws a harmless warning from VASP's mixer (BRMIX).", "definitions": "A positive shift is to a higher binding energy. It's that between two peaks of one sample, with one Fermi level, in the limit of few defects. A defect that moves the Fermi level also moves all the peaks together, which isn't counted. A charged defect's own potential is counted, with no screening by free carriers or by a nearby defect of the other sign. The initial-state part is from the Kohn–Sham core level in the ground state, and the screening part is the rest, which is negative where the electrons screen the hole better than at the reference. The final state is the one that an SCF with a closed shell reached, and there are no satellites, widths or intensities. Few atoms lie beside a dilute defect, so a shift doesn't show that its peak could be seen. A small v is a vacancy.", "lab_check": "This method missed its lab check, whose mark was a mean miss of 25%. On 36 shifts of a host's atom with one or two known bonds changed, r²SCAN's mean miss was 0.63 eV, or 56% of the measured shifts' mean size (59% in HSE06 and 52% in PBEsol). Of the 34 that were measured at 0.3 eV or more, it gave 33 the right sign and 1 almost no shift, but it gave the smaller shift of Si–H in silicon the wrong sign. All are lines of O, C, Si, Ge or As, so no metal's line was checked, and none was measured at a lone defect in a bulk crystal. They are of the same bond at a surface, at an interface or in a film, where its strain, screening and charge differ. Our shift was too large in 13 of the 14 where our defect was charged (mostly O–H), and too small in 15 of the 22 where it was neutral. On 6 shifts between two forms of a guest, mostly in heavily doped or implanted samples, r²SCAN's mean miss was 2.55 eV (89%), with every sign right. Most of that miss is from two shifts in SiO₂ between forms of opposite charge, which it made about 2.5 times too large.", "known_error": "In our tests in r²SCAN, a cell about twice as large moved 35 shifts at 16 charged defects by a mean 0.02 eV (1.5% of their mean size) and at most 0.08, and 12 shifts at 6 neutral ones by a mean 0.04 eV (6%) and at most 0.15, at a deep defect in silicon. A cutoff of 600 eV with harder PAW files for the light elements moved 20 shifts by a mean 0.01 eV (0.7%). Like atoms' core levels in the perfect cells differ by up to 0.04 eV, and mostly by under 0.01, so a shift of under 0.1 eV means little. Searching 61 defects again, with three times the random moves, found a lower state at 7 of their 183 stable charges (4%).", "lines": [{"line": "Ge 2p", "atom": "Ge1", "which": "the defect's own Ge", "neighbours_in_r²SCAN": "3 O at 1.82 to 1.85 Å and 1 Ga at 2.58 Å", "Bader_charge_in_r²SCAN_e": 1.53, "against": "the line of Ge_Ga(+1) in the same crystal", "shift_eV": {"r²SCAN": -0.92, "HSE06": -0.92, "PBEsol": -0.84}, "agreement_between_methods": "The three methods agree on the sign. They span 0.08 eV, or 9% of their mean size.", "parts_in_r²SCAN_eV": {"initial_state": -0.48, "screening": -0.44}, "alignment_and_images_included_in_r²SCAN_eV": -0.04, "reference_sites_in_r²SCAN": [{"neighbours": "4 O at 1.76 to 1.78 Å", "Bader_charge_e": 2.44}]}, {"line": "O 1s", "atom": "O4", "which": "the O whose bonds the defect changes most, or one of several such, which is on or near a site of its own, 1.8 Å from the nearest part of the defect", "neighbours_in_r²SCAN": "1 Ge at 1.84 Å and 2 Ga at 1.88 to 2.00 Å", "Bader_charge_in_r²SCAN_e": -1.28, "against": "the line of O on the same kind of site in the perfect crystal", "shift_eV": {"r²SCAN": 0.52, "HSE06": 0.54, "PBEsol": 0.49}, "shift_from_the_mean_line_of_all_its_sites_eV": {"r²SCAN": 0.64, "HSE06": 0.67, "PBEsol": 0.6}, "agreement_between_methods": "The three methods agree on the sign. They span 0.05 eV, or 10% of their mean size.", "parts_in_r²SCAN_eV": {"initial_state": 0.76, "screening": -0.24}, "alignment_and_images_included_in_r²SCAN_eV": 0.24, "reference_sites_in_r²SCAN": [{"share": 0.33, "neighbours": "4 Ga at 1.87 to 2.08 Å", "Bader_charge_e": -1.31, "shift_from_the_mean_eV": 0.1}, {"is_this_atom's": true, "share": 0.33, "neighbours": "3 Ga at 1.84 to 1.94 Å", "Bader_charge_e": -1.3, "shift_from_the_mean_eV": 0.12}, {"share": 0.33, "neighbours": "3 Ga at 1.84 to 1.94 Å", "Bader_charge_e": -1.3, "shift_from_the_mean_eV": -0.22}]}, {"line": "Ga 2p", "atom": "Ga2", "which": "the Ga whose bonds the defect changes most, or one of several such, which is on or near a site of its own, 1.7 Å from the nearest part of the defect", "neighbours_in_r²SCAN": "3 O at 1.84 to 1.87 Å and 1 Ge at 2.58 Å", "Bader_charge_in_r²SCAN_e": 1.61, "against": "the line of Ga on the same kind of site in the perfect crystal", "shift_eV": {"r²SCAN": 0.4, "HSE06": 0.42, "PBEsol": 0.38}, "shift_from_the_mean_line_of_all_its_sites_eV": {"r²SCAN": 0.44, "HSE06": 0.47, "PBEsol": 0.45}, "agreement_between_methods": "The three methods agree on the sign. They span 0.04 eV, or 10% of their mean size.", "parts_in_r²SCAN_eV": {"initial_state": 0.83, "screening": -0.43}, "alignment_and_images_included_in_r²SCAN_eV": 0.24, "reference_sites_in_r²SCAN": [{"is_this_atom's": true, "share": 0.5, "neighbours": "4 O at 1.84 to 1.87 Å", "Bader_charge_e": 1.91, "shift_from_the_mean_eV": 0.04}, {"share": 0.5, "neighbours": "6 O at 1.94 to 2.08 Å", "Bader_charge_e": 2.0, "shift_from_the_mean_eV": -0.04}]}], "structure_in_r²SCAN": {"shape": "One Ge lies on a 4-fold site of Ga, with 3 O at 1.82 to 1.85 Å and 1 Ga at 2.58 Å. A 3-fold site of O is empty, 1.59 Å from the Ge. The empty site of O is of kind 2 of 3, which has 3 Ga at 1.84 to 1.94 Å in the perfect crystal. The site of Ga that holds Ge is of kind 1 of 2, which has 4 O at 1.84 to 1.87 Å in the perfect crystal.", "largest_force_eV_per_Å": 0.03, "nearest_and_most_shifted_atoms": {"columns": "atom, x, y and z (Å from the defect's middle), Bader charge (e), and initial-state shift (eV; Ga 2p, Ge 2p and O 1s) from its own site in the perfect crystal, or for one of the defect's own atoms from its reference", "rows": ["Ge1 -0.475 0.622 -0.143 +1.53 -0.48", "Ga2 -0.533 -1.961 -0.154 +1.61 +0.83", "O3 -0.991 0.888 -1.863 -1.29 +0.61", "O4 0.410 2.215 0.128 -1.28 +0.76", "O5 -1.826 0.897 1.093 -1.30 +0.43", "Ga6 2.608 -0.622 0.520 +1.91 +0.82", "O7 -0.086 -0.627 2.745 -1.31 +0.48", "O8 2.660 -2.088 -0.676 -1.29 +0.58", "O9 2.675 0.848 -0.677 -1.29 +0.60", "O10 2.232 -2.084 1.859 -1.30 +0.49", "O11 2.233 0.849 1.859 -1.30 +0.54", "O12 0.450 -3.523 0.147 -1.28 +0.33", "O13 -0.983 -2.118 -1.931 -1.28 +0.28", "O14 -1.854 -2.117 1.163 -1.30 +0.24", "O15 1.246 -0.620 -2.714 -1.30 +0.35", "Ga16 -0.530 3.826 -0.140 +1.92 +0.42"]}, "references": {"Ge_Ga(+1)": "One Ge lies on a 4-fold site of Ga, with 4 O at 1.76 to 1.78 Å. The site of Ga that holds Ge is of kind 1 of 2, which has 4 O at 1.84 to 1.87 Å in the perfect crystal."}, "primitive_cell_Å": ["0.0000 3.0398 0.0000", "-1.3888 0.0000 5.6410", "6.1283 -1.5199 0.0022"], "supercell_matrix": [[-2, -2, -1], [-4, 1, 0], [1, -1, -2]], "nearest_image_Å": 12.6}, "run_times": ["r²SCAN relaxation in VASP, with core levels and a triplet's single point, 2 runs (169 to 170 atoms): 1,778 to 1,787 s each on 16 vCPUs (Intel Xeon).", "r²SCAN relaxation of the perfect cell in VASP, with core levels (170 atoms): 1,010 s on 16 vCPUs (AMD EPYC).", "r²SCAN single point in VASP, and its Bader charges in critic2, 3 runs (169 to 170 atoms): 582 to 807 s each on 16 vCPUs (AMD EPYC).", "r²SCAN single points without a core hole and with each, in VASP, from a semilocal warm-up, 4 runs (169 to 170 atoms): 808 to 2,180 s each on 16 vCPUs (AMD EPYC).", "HSE06 single point without a core hole, in VASP, from a semilocal warm-up, 3 runs (169 to 170 atoms): 2,408 to 2,991 s each on 16 vCPUs (AMD EPYC).", "HSE06 single point with a core hole, in VASP, from a semilocal warm-up, 9 runs (169 to 170 atoms): 1,903 to 3,706 s each on 16 vCPUs (AMD EPYC, Intel Xeon).", "PBEsol single points without a core hole and with each, in VASP, from a semilocal warm-up, 4 runs (169 to 170 atoms): 600 to 1,259 s each on 16 vCPUs (AMD EPYC).", "PBEsol single point without a core hole, in VASP, from a semilocal warm-up (170 atoms): 371 s on 16 vCPUs (AMD EPYC)."]}